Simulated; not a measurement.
{"series": "Films of Cu2HfIn (space group Fm-3m) with diffuse faces", "what_changes": "the face and the current's direction", "about": "These values are gathered from the members' own records, and the series may have further members that aren't given here. A pair of members is compared in the methods that have both. The methods disagree on it if two put it in opposite orders, each by more than any stated margin, and it's otherwise too close to tell if one is within that margin. Signs are counted likewise. A percentage is null where the mean size is within the margin. Agreement between methods doesn't show that they're right.", "quantities": [{"quantity": "the resistivity at 10 nm and 295 K, in µΩ cm", "methods_and_checks": ["Plane-wave PAW DFT, on perfect crystals, each at its functional's own 0 K lattice. Each film or square line is a flawless single crystal at 295 K, with the bulk's bands, and with walls that are assumed to scatter every electron diffusely. Grain boundaries, liners, surface states and confinement are left out, so the narrowest widths only show that model's limit. It's solved in the relaxation-time approximation, in which each state takes the transport time of the nearest patch of the Fermi surface in the bulk's full Boltzmann solution for scattering by phonons. A mean is over 192 evenly spread orientations, as for long grains in series. This model passed its lab check on elemental metals' films. With diffuse faces the main method differed from 16 measured rises in resistivity of thin single-crystal films, of 6 elemental metals and nearly all from one laboratory, by 39% on average (12 too low), where our limit for passing is 50%, and gave about half of the one magnet's. It differed from 12 less certain values by a factor of 1.5 on average. An earlier study of this model missed a stricter limit on more films. Lines are unchecked. No compound has a firm check. The indices count a conventional cell whose a, b and c are 6.35, 6.35 and 6.35 Å."], "members": [{"member": "(001), with the current along [110]", "r²SCAN": 17.5, "PBEsol": 17.4, "RPBE": 18.5, "r²SCAN with spin–orbit coupling": 17.8}, {"member": "(001), with the current at right angles to [110]", "r²SCAN": 17.5, "PBEsol": 17.4, "RPBE": 18.5, "r²SCAN with spin–orbit coupling": 17.8}, {"member": "(110), with the current along [1-10]", "r²SCAN": 19.8, "PBEsol": 19.6, "RPBE": 20.8, "r²SCAN with spin–orbit coupling": 20.1}, {"member": "(110), with the current at right angles to [1-10]", "r²SCAN": 17.0, "PBEsol": 17.0, "RPBE": 18.2, "r²SCAN with spin–orbit coupling": 17.3}, {"member": "(111), with the current along [10-1]", "r²SCAN": 20.2, "PBEsol": 19.9, "RPBE": 21.1, "r²SCAN with spin–orbit coupling": 20.5}, {"member": "(111), with the current at right angles to [10-1]", "r²SCAN": 20.2, "PBEsol": 19.9, "RPBE": 21.1, "r²SCAN with spin–orbit coupling": 20.5}], "agreement": {"margin": 0.2, "all methods": {"on_each_member's_sign": {"agree": 6, "disagree": 0}, "on_each_pair's_order": {"agree": 13, "disagree": 0, "too_close_to_tell": 2}}, "PBEsol against r²SCAN": {"on_each_member's_sign": {"agree": 6, "disagree": 0}, "on_each_pair's_order": {"agree": 13, "disagree": 0, "too_close_to_tell": 2}, "mean_difference": -0.167, "mean_absolute_difference_as_percent_of_the_mean_size": 0.9, "mean_absolute_difference_in_changes_between_members_as_percent_of_their_mean_size": 8.3}, "RPBE against r²SCAN": {"on_each_member's_sign": {"agree": 6, "disagree": 0}, "on_each_pair's_order": {"agree": 13, "disagree": 0, "too_close_to_tell": 2}, "mean_difference": 1.0, "mean_absolute_difference_as_percent_of_the_mean_size": 5.3, "mean_absolute_difference_in_changes_between_members_as_percent_of_their_mean_size": 6.8}, "r²SCAN with spin–orbit coupling against r²SCAN": {"on_each_member's_sign": {"agree": 6, "disagree": 0}, "on_each_pair's_order": {"agree": 13, "disagree": 0, "too_close_to_tell": 2}, "mean_difference": 0.3, "mean_absolute_difference_as_percent_of_the_mean_size": 1.6, "mean_absolute_difference_in_changes_between_members_as_percent_of_their_mean_size": 0.0}}}]}